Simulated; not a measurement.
{"formula": "Ag(BF4)2", "space_group": "C2/m", "property": "magnetic ordering temperature, exchange couplings and magnons", "method": {"name": "r²SCAN+rVV10 fit to collinear orders' energies, with a classical Monte Carlo", "program": "The DFT code and UppASD 6.0.2", "known_error": "Our tests had too few crystals with such spins to give its error."}, "notes": ["The couplings are from the energies of collinear orders, with the relaxed crystal held. 10 runs were made, in cells of up to 22 atoms. The k-meshes have 72 to 80 points.", "The magnons are from linear spin-wave theory without anisotropy.", "The Curie–Weiss temperature is much rougher than an ordering temperature, and can have the wrong sign where couplings compete.", "A coupling's neighbours are the number of such pairs that an atom of its first site has, on average.", "With the same couplings, quantum spins S would have mean-field and Curie–Weiss temperatures (S + 1)/S times as large as these classical ones.", "The remaining notes are on the crystal's structure and ground state.", "Without a U, the gap in r²SCAN+rVV10 of a compound with moments on an open d shell can be several times too narrow.", "r²SCAN+rVV10 can choose the wrong magnetic order, or give one to a crystal that really has none."], "caution": "Some of these results are doubtful; see the notes after them.", "values": {"neel_temperature_K": null, "mean_field_temperature_K": 10, "curie_weiss_temperature_K": -9.1, "model_keeps_the_order": true, "magnon_bandwidth_meV": 5.7, "fastest_magnon_speed_km_per_s": 3.9, "slowest_magnon_speed_km_per_s": 0.24, "mean_spins_with_what_they_induce_μB": {"Ag": 1.0}, "chief_couplings": [{"pair": "Ag–Ag", "distance_Å": 5.09, "neighbours": 2, "spins": "opposed", "J_meV": -1.29}, {"pair": "Ag–Ag", "distance_Å": 5.4, "neighbours": 2, "spins": "parallel", "J_meV": -0.01}, {"pair": "Ag–Ag", "distance_Å": 5.54, "neighbours": 4, "spins": "parallel", "J_meV": 0.04}, {"pair": "Ag–Ag", "distance_Å": 6.32, "neighbours": 4, "spins": "opposed", "J_meV": 0.01}, {"pair": "Ag–Ag", "distance_Å": 7.42, "neighbours": 4, "spins": "opposed", "J_meV": 0.0}]}, "structure": {"cell": {"a": 9.684, "b": 5.398, "c": 5.094, "beta": 109.8}, "sites": [["Ag", "2a", 0, 0, 0], ["B", "4i", 0.2007, 0, 0.6811], ["F", "4i", 0.1706, 0, 0.379], ["F", "4i", 0.3496, 0, 0.7976], ["F", "8j", 0.1333, 0.2069, 0.7497]], "relaxed_in": "r²SCAN+rVV10", "starting_structure": "a calculated one from the Alexandria database"}, "ground_state": {"method": "r²SCAN+rVV10", "program": "dft", "energy_above_hull_meV_per_atom": 27, "magnetic_order": "antiferromagnetic"}, "notes_on_the_results": {"notes": ["They are fitted to E = −Σ J e·e over pairs of unit vectors, so a positive J favours parallel spins. There are 5 couplings, out to 7.4 Å, which take in those of longer bonds. They have as many terms as there are energies, so nothing tests the fit. Divalent silver is like divalent copper, for which KCuF₃ came out over four times too warm, and it has hardly been tested here.", "All of one atom's couplings add up to: Ag +2.66 meV. In such a sum each counts as positive where it favours this order. In the model, parallel spins lie 2.5 meV per spin above this order, with the structure held.", "In the model this order is stable against every small turn, so no spiral, canting or other order lies lower.", "In a classical Monte Carlo (UppASD) it orders at 2.5 K, against 10 K in mean field. Its couplings of over a twentieth of the strongest join the spins only into chains. The Monte Carlo's figure then rests on what little holds the order together, and on the shape of the sample that was simulated, so it isn't given as a value. Whether and where the real crystal orders would also depend on quantum fluctuations and on the anisotropy, which is left out."]}, "run_times": {"this_property": ["r²SCAN+rVV10 single point, 10 runs (22 atoms, spin-polarised): from 8 s (72 k-points) to 17 s (80 k-points) on 16 vCPUs (AMD EPYC), summing to 1.7 min.", "UppASD, classical Heisenberg Monte Carlo temperature scan with the model's ground state and spin waves (2 spins and 16 couplings per cell, supercells of some thousands of spins): 16 s on 16 vCPUs (Intel Xeon).", "Together these used 31 vCPU-minutes."]}}